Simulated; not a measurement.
{"formula": "CsCuBr3", "space_group": "C222_1", "property": "effective masses", "method": {"name": "r²SCAN+rVV10 without spin–orbit coupling or phonons, as the bare bands' conductivity masses, averaged over each edge's carriers at 300 K", "program": "The DFT code and BoltzTraP2 26.3.1"}, "notes": ["A carrier's mass is the harmonic mean over directions.", "The distance to the next band is the least at one k-point, among the states within 0.1 eV of the edge.", "The moments are held in their order, which a real crystal may have lost at 300 K. Another order, even of nearly the same energy, can halve or double a heavy mass.", "The remaining notes are on the crystal's structure and ground state.", "Without a U, the gap in r²SCAN+rVV10 of a compound with moments on an open d shell can be several times too narrow.", "r²SCAN+rVV10 can choose the wrong magnetic order, or give one to a crystal that really has none."], "caution": "Some of these results are doubtful; see the notes after them.", "values": {"electron_mass_mₑ": 6.8, "electron_masses_by_direction_mₑ": {"along b": 3.6, "along a": 9.8, "along c": 16}, "electron_density_of_states_mass_mₑ": 6.1, "effective_density_of_conduction_states_at_300_K_per_cm3": 3.7e+20, "distance_to_the_next_conduction_band_of_its_spin_eV": 0.0, "hole_mass_mₑ": 2.2, "hole_masses_by_direction_mₑ": {"along a": 1.2, "along c": 3.9, "along b": 4.3}, "hole_density_of_states_mass_mₑ": 2.3, "effective_density_of_valence_states_at_300_K_per_cm3": 8.7e+19, "distance_to_the_next_valence_band_of_its_spin_eV": 0.0}, "structure": {"cell": {"a": 7.548, "b": 12.675, "c": 12.459}, "sites": [["Cs", "4a", 0.0191, 0, 0], ["Cs", "4b", 0, 0.6756, 0.25], ["Cu", "8c", 0.0107, 0.3431, 0.1227], ["Br", "4a", 0.5114, 0, 0], ["Br", "4b", 0, 0.1902, 0.25], ["Br", "8c", 0.2079, 0.2613, 0.4884], ["Br", "8c", 0.2445, 0.4245, 0.2265]], "relaxed_in": "r²SCAN+rVV10", "starting_structure": "a calculated one from the Materials Project"}, "ground_state": {"method": "r²SCAN+rVV10", "program": "dft", "energy_above_hull_meV_per_atom": 0, "magnetic_order": "antiferromagnetic"}, "notes_on_the_results": {"notes": ["HSE06 puts a band edge in another valley, so the masses may differ from these.", "The gap of these bands, 0.58 eV, is well under HSE06's, 1.80, but HSE06 can overstate the gaps of such compounds, so either may be the nearer.", "The magnetic cell is twice as large as the crystal's primitive cell. That folds the bands, so the next band can be the same one, brought from another wavevector."], "on_the_method": {"known_error": "We have no test on magnets or on bands as narrow as its electrons', whose masses depend strongly on the functional, and whose real carriers often hop as small polarons."}}, "run_times": {"this_property": ["r²SCAN+rVV10 single point with band energies, 7 runs (40 atoms, 45 k-points, spin-polarised): from 70 s (bands at 16 k-points) to 6.8 min (bands at 160 k-points) on 16 vCPUs (AMD EPYC), summing to 36 min.", "BoltzTraP2, band interpolation and Boltzmann transport (40 atoms, 24 bands, 182 irreducible k-points): 4 s on 4 vCPUs (AMD EPYC).", "Together these used 9.6 vCPU-hours."]}}